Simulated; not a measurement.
{"formula": "Ca4MnN4", "space_group": "P-1", "property": "magnetic ground state among collinear orders", "method": {"name": "r²SCAN", "program": "dft", "known_error": "On insulators without a U in our tests, it told rightly whether a magnet has a net moment or is an antiferromagnet in 124 of 135, missed measured ordered moments by 0.4 μB on average, and gave an order to 9 of 22 that really have none. Its competing phases and elements may have used any of our builds. Put on one zero, their energies agreed within 0.13 meV per atom in nine of ten, but about one magnetic run in fifty ended in another state."}, "notes": ["The moments are spins alone, and a site's is that within a sphere whose radius is about 0.4 of its atom's shortest bond."], "caution": "Some of these results are doubtful; see the notes after them.", "structure": {"cell": {"a": 5.951, "b": 5.924, "c": 8.658, "alpha": 71.28, "beta": 78.81, "gamma": 68.78}, "sites": [["Ca", "2i", 0.2118, 0.434, 0.3351], ["Ca", "2i", 0.2311, 0.9564, 0.118], ["Ca", "2i", 0.2716, 0.5142, 0.9299], ["Ca", "2i", 0.2739, 0.7845, 0.5233], ["Mn", "2i", 0.2769, 0.1519, 0.7471], ["N", "2i", 0.0261, 0.2943, 0.8886], ["N", "2i", 0.0795, 0.1738, 0.5931], ["N", "2i", 0.4728, 0.3612, 0.6968], ["N", "2i", 0.4937, 0.8361, 0.8472]], "relaxed_in": "r²SCAN", "starting_structure": "a calculated one from the Materials Project"}, "values": {"magnetic_order": "antiferromagnetic", "kind_of_order_is_decided_in_this_method": true, "net_moment_μB_per_formula_unit": 0.0, "site_moments_μB": {"Mn": [2.23, -2.23]}, "list_of_orders": [{"order": "the ground state's order (spins opposed in all of the Mn–Mn pairs at 5.05 Å, none at 5.07 Å, none at 5.19 Å and all at 5.51 Å)", "energy_meV_per_magnetic_atom": -10.7}, {"order": "spins opposed in all of the Mn–Mn pairs at 5.05 Å, all at 5.07 Å, none at 5.19 Å and none at 5.51 Å", "energy_meV_per_magnetic_atom": -10.5}, {"order": "spins opposed in all of the Mn–Mn pairs at 5.05 Å, all at 5.07 Å, none at 5.19 Å and all at 5.51 Å", "energy_meV_per_magnetic_atom": -6.9}, {"order": "spins opposed in all of the Mn–Mn pairs at 5.05 Å, none at 5.07 Å, none at 5.19 Å and none at 5.51 Å", "energy_meV_per_magnetic_atom": -4.9}, {"order": "parallel spins", "energy_meV_per_magnetic_atom": 0}]}, "ground_state": {"method": "r²SCAN", "program": "dft", "energy_above_hull_meV_per_atom": 73}, "notes_on_the_results": {"notes": ["By their coarse meshes of k-points, the list's energies can be several meV off.", "Another structure of this formula, one from the Materials Project in space group Pnma, lies 7 meV per atom below the crystal.", "Spins are opposed in all of the Mn–Mn pairs at 5.05 Å and in none at 5.07 Å. The spins form alternating (101) layers, 4.8 Å apart.", "This is the lowest state found from 22 collinear starts. The list's distances and energies, per Mn, are from rougher runs with fewer k-points, on the structure relaxed from parallel spins. With the two compared states relaxed and with the full k-points, this state lies 12.9 meV per Mn below parallel spins. The list leaves out further states, from −4.7 up. In the list, the state at 0 is a metal.", "Without a U, the gap in r²SCAN of a compound with moments on an open d shell can be several times too narrow."]}}